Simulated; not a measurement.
{"formula": "HfZr2Co4As4", "space_group": "Pm", "property": "plasma frequency and Fermi velocity", "method": {"name": "r²SCAN", "program": "The DFT code and BoltzTraP2 26.3.1", "known_error": "In our tests on 28 metals, its plasma frequencies missed the measured ones by 13% in the median and were mostly too high, most of all in the magnets Fe and FeSn, at 1.7 and 2.6 times the measured."}, "notes": ["BoltzTraP2 interpolated the bands from 448 irreducible k-points. The sums over the Fermi surface are at 300 K, without spin–orbit coupling. The plasma frequency is Drude's, unscreened. All electrons are taken to have one mean free path λ, which isn't calculated. Correlations that make electrons heavier are left out.", "These are the figures of the magnetic order that is given, and can change much with that order.", "The remaining notes are on the crystal's structure and ground state.", "r²SCAN puts the magnetic metals Cr, Fe and Co too low in energy beside many of their compounds, so one that has been made can seem unstable, most of all where that element is among its competing phases.", "r²SCAN can give a metal moments that are too large, or that the real one lacks, and can choose the wrong order."], "caution": "The crystal's structure or ground state is in some doubt; see the notes after the results.", "structure": {"cell": {"a": 6.383, "b": 3.866, "c": 7.099, "beta": 92.22}, "sites": [["Hf", "1a", 0, 0, 0], ["Zr", "1a", 0.4911, 0, 0.8569], ["Zr", "1b", 0.5288, 0.5, 0.4737], ["Co", "1a", 0.3941, 0, 0.2251], ["Co", "1a", 0.8787, 0, 0.6258], ["Co", "1b", 0.1613, 0.5, 0.7186], ["Co", "1b", 0.6671, 0.5, 0.1121], ["As", "1a", 0.2289, 0, 0.5303], ["As", "1a", 0.7668, 0, 0.2998], ["As", "1b", 0.286, 0.5, 0.0699], ["As", "1b", 0.7873, 0.5, 0.7921]], "relaxed_in": "r²SCAN", "starting_structure": "a calculated one from the Open Quantum Materials Database"}, "values": {"plasma_frequency_eV": 1.05, "rms_fermi_velocity_1e5_m_per_s": 1.35, "resistivity_times_mean_free_path_1e-16_ohm_m2": 69.0, "lowest_plasma_frequency_eV": 0.53, "highest_plasma_frequency_eV": 1.4, "resistivity_times_mean_free_path_along_best_axis_1e-16_ohm_m2": 45.1, "resistivity_times_mean_free_path_along_worst_axis_1e-16_ohm_m2": 203}, "ground_state": {"method": "r²SCAN", "program": "dft", "energy_above_hull_meV_per_atom": 81, "magnetic_order": "antiferromagnetic", "kind_of_order_is_decided_in_this_method": false}, "notes_on_the_results": {"notes": ["The plasma frequency is 1.40 eV along b, 1.02 along a and 0.53 normal to the ab plane, with a root mean square of 1.05. On their own k-mesh, these sums have 0.37 states per eV and atom at the Fermi level.", "The resistivity times λ is 45.1 × 10⁻¹⁶ Ω m² along b, 61.1 normal to the bc plane and 203 along c, with a harmonic mean of 69.0.", "The remaining notes are on the crystal's structure and ground state.", "The magnetic order is undecided, since the lowest states are too close to rank with confidence."]}, "run_times": {"this_property": ["r²SCAN single point with band energies, 6 runs (22 atoms, 256 k-points, spin-polarised): from 5.3 min (bands at 65 k-points) to 8.1 min (bands at 320 k-points) on 16 vCPUs (Intel Xeon), summing to 42 min.", "BoltzTraP2, band interpolation and Boltzmann transport, 3 runs (22 atoms, 18 bands): from 4 s (65 irreducible k-points) to 5 s (448 irreducible k-points) on 4 vCPUs (AMD EPYC), summing to 13 s.", "Together these used 11 vCPU-hours."]}}